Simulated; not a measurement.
{"formula": "CoRhS4", "space_group": "P2_1/c", "property": "a calculation that gave no result", "of": {"calculation": "magnetocrystalline anisotropy", "settings": {"functional": "r2SCAN", "self-consistent": false}}, "method": {"name": "magnetocrystalline anisotropy, for the crystal as relaxed in r²SCAN", "program": "dft"}, "notes": ["The remaining notes are on the crystal's structure and ground state.", "Without a U, r²SCAN can turn an insulating sulfide or selenide with moments into a metal, as r²SCAN did GaV₄S₈ in our tests, though most such metals had no gap in HSE06 either.", "r²SCAN can give a metal moments that are too large, or that the real one lacks, and can choose the wrong order."], "structure": {"cell": {"a": 5.673, "b": 5.636, "c": 5.643, "beta": 90.05}, "sites": [["Co", "2a", 0, 0, 0], ["Rh", "2d", 0.5, 0, 0.5], ["S", "4e", 0.103, 0.1089, 0.6099], ["S", "4e", 0.3878, 0.6071, 0.6069]], "relaxed_in": "r²SCAN", "starting_structure": "a calculated one from the Materials Project"}, "ground_state": {"method": "r²SCAN", "program": "dft", "energy_above_hull_meV_per_atom": 6, "magnetic_order": "ferromagnetic"}, "notes_on_the_results": {"notes": ["The anisotropy is not settled, since the spins' response to spin–orbit coupling comes out unstable. An unstable response may be the method's fault, or the calculated collinear order may be no minimum."]}, "run_times": {"this_calculation": ["r²SCAN single point with force-theorem magnetic anisotropy, stopped by an error, 3 runs (12 atoms, 224 k-points, spin-polarised): 48 to 90 s each on 16 vCPUs (AMD EPYC), summing to 3.5 min."]}}